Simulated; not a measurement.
{"formula": "InSn2", "space_group": "C2/m", "property": "plasma frequency and Fermi velocity", "method": {"name": "r²SCAN", "program": "The DFT code and BoltzTraP2 26.3.1", "known_error": "In our tests on 28 metals, its plasma frequencies missed the measured ones by 13% in the median and were mostly too high, most of all in the magnets Fe and FeSn, at 1.7 and 2.6 times the measured."}, "notes": ["BoltzTraP2 interpolated the bands from 5080 irreducible k-points. The sums over the Fermi surface are at 300 K, without spin–orbit coupling. The plasma frequency is Drude's, unscreened. All electrons are taken to have one mean free path λ, which isn't calculated. Correlations that make electrons heavier are left out.", "The remaining notes are on the crystal's structure and ground state.", "r²SCAN puts grey tin, the reference for Sn, about 0.1 eV per atom too far below white tin, the metal (against the real difference in Mehl et al., arXiv:2010.07168). So a metal's formation energy can be about 0.1 eV too high for each Sn atom, as our fit to measured intermetallics also finds, with a wide scatter. That changes its energy above the hull only where elemental Sn is a competing phase."], "structure": {"cell": {"a": 5.582, "b": 3.497, "c": 8.403, "beta": 99.79}, "sites": [["In", "2a", 0, 0, 0], ["Sn", "4i", 0.2979, 0, 0.6672]], "relaxed_in": "r²SCAN", "starting_structure": "a calculated one from the Alexandria database"}, "values": {"plasma_frequency_eV": 9.7, "rms_fermi_velocity_1e5_m_per_s": 14.0, "resistivity_times_mean_free_path_1e-16_ohm_m2": 7.59, "lowest_plasma_frequency_eV": 8.99, "highest_plasma_frequency_eV": 10.39, "resistivity_times_mean_free_path_along_best_axis_1e-16_ohm_m2": 6.57, "resistivity_times_mean_free_path_along_worst_axis_1e-16_ohm_m2": 8.79}, "ground_state": {"method": "r²SCAN", "program": "dft", "energy_above_hull_meV_per_atom": 158, "magnetic_order": "none"}, "notes_on_the_results": {"notes": ["The plasma frequency is 10.39 eV along b, 9.65 at 15° from a and 8.99 at 15° from the normal to the ab plane, with a root mean square of 9.70. On their own k-mesh, these sums have 0.49 states per eV and atom at the Fermi level.", "The resistivity times λ is 6.57 × 10⁻¹⁶ Ω m² along b, 7.72 at 17° from a and 8.79 at 17° from the normal to the ab plane, with a harmonic mean of 7.59."]}, "run_times": {"this_property": ["r²SCAN single point with band energies, 5 runs (3 atoms, 576 k-points): from 12 s (bands at 320 k-points) to 26 s (bands at 688 k-points) on 4 vCPUs (AMD EPYC), summing to 84 s.", "r²SCAN single point with band energies, 3 runs (3 atoms, 576 k-points): from 11 s (bands at 2,540 k-points) to 16 s (bands at 1,835 k-points) on 16 vCPUs (AMD EPYC), summing to 40 s.", "BoltzTraP2, band interpolation and Boltzmann transport, 3 runs (3 atoms, 6 bands): from 12 s (267 irreducible k-points) to 23 s (1,835 irreducible k-points) on 4 vCPUs (AMD EPYC), summing to 48 s.", "BoltzTraP2, band interpolation and Boltzmann transport (3 atoms, 6 bands, 5,080 irreducible k-points): 1.7 min on 32 vCPUs (AMD EPYC).", "Together these used 75 vCPU-minutes."]}}